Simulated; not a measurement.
{"material": "amorphous In₆₇Hf₁₉Zn₁₄ oxide", "family": "amorphous oxide semiconductors", "design": {"base": "In", "second": "Hf", "second_percent": 19, "third": "Zn", "third_percent": 14, "fourth": null, "fourth_percent": 0}, "nominal_atomic_percent": {"Hf": 7.52, "In": 26.53, "O": 60.4, "Zn": 5.54}, "method": "One cell of this glass, which learned potentials quenched from the melt and DFT then relaxed. One cell's values scatter about the glass's. Springs kept the hot anions from pairing. So fast a quench leaves more disorder than a real glass has, and the composition may really crystallise or unmix. VASP then calculated the cells in r²SCAN+rVV10 at one k-point, without spin. A cell counts as relaxed if no force is over 0.15 eV/Å. A learned potential proposes how the ions follow a strain or a field, and directions in which it slides are pinned. That can leave one cell's modulus a fifth too high. The moduli are Voigt's averages, an upper bound. Neighbours are counted within 1.32 times the cation's usual distance to its three nearest anions, and their means are over the cations. The mean bond length averages each kind of bond's median. The formation energy is from the elements' crystals and molecules, whose runs had their own cutoff and k-meshes, with no correction. The electrons' responses are plain r²SCAN's. ε∞ is from our DFT code, by perturbation theory on a 3×3×3 mesh, with the cells as VASP had relaxed them. The ions' part of κ is VASP's, with Born charges from a finite field at one k-point. The spectrum is VASP's, of independent electrons on a 3×3×3 mesh, with the empty bands raised by HSE06's shift. Tauc's line is fitted where α is 30,000 to 200,000 per cm, and no gap is given where it ends well below the cells' lowest transitions. The index is at 633 nm, from our DFT code's ε∞, with that spectrum's dispersion.", "check_against_measurements": {"summary": "Against measurements on dense films and bulk glasses of oxides and oxynitrides, this method's mean error, and its root-mean-square error in a change, were: density 1% low and 5% (45 cases); Young's modulus 18% low and 21% (29 cases); index 1% high and 3% (34 cases); dielectric constant κ 3% low and 37% (76 cases); Tauc gap 13% low and 23% (31 cases, and 1 with no value). Over amorphous materials of all sorts, they were 1% high and 2% for 50 bond lengths, and 1% high and 13% for 53 coordination numbers. No formation energy or thermal conductivity was compared. Those cases had ε∞ from VASP's finite field at one k-point, so the index and κ with our DFT code's ε∞ haven't been compared with measurements.", "properties": {"density": {"bar": "met", "least_change_taken_as_resolved": "12%"}, "Young's modulus": {"bar": "missed, with an error in a change of 21% (23% among films), against a bar of 11% and 64% for predicting no change", "least_change_taken_as_resolved": "26%"}, "refractive index": {"bar": "missed, with an error in a change of 4.1% among films, against a bar of 3.5% and 19% for predicting no change", "least_change_taken_as_resolved": "7%"}, "dielectric constant κ": {"bar": "missed, with an error in a change of 37% (45% among films), against a bar of 15% and 90% for predicting no change", "least_change_taken_as_resolved": "57%"}, "mean bond length": {"bar": "missed, with an error in a change of 2.7% among films, against a bar of 2% and 22% for predicting no change", "least_change_taken_as_resolved": "4%"}, "mean coordination number": {"bar": "missed, with an error in a change of 13% (15% among films), against a bar of 10% and 69% for predicting no change", "least_change_taken_as_resolved": "17%"}}}, "atoms_in_the_cell": {"Hf": 7, "In": 26, "O": 59, "Zn": 6}, "density_g_per_cm3": 7.273, "youngs_modulus_gpa": 106.215, "mean_coordination": 5.564, "mean_bond_length_angstrom": 2.126, "formation_energy_ev_per_atom": -2.148, "static_dielectric_constant": 17.92, "refractive_index": 2.153, "bulk_modulus_gpa": 114.659, "shear_modulus_gpa": 39.467, "electronic_dielectric_constant": 4.413, "hse06_gap_between_levels_at_gamma_ev": 2.465, "failures": [], "structure_from_the_learned_potential": {"cubic_cell_side_angstrom": 10.9, "positions_angstrom": {"Hf": [[2.529, 10.16, 0.909], [0.426, 4.739, 1.575], [3.148, 0.639, 6.691], [9.4, 5.847, 4.039], [5.195, 3.231, 7.576], [0.824, 8.226, 3.736], [8.591, 7.333, 9.191]], "In": [[10.472, 1.537, 1.313], [8.879, 2.829, 4.334], [0.727, 6.187, 6.903], [6.105, 3.836, 2.386], [2.989, 3.608, 4.571], [5.054, 0.616, 9.452], [9.028, 8.474, 6.311], [8.516, 10.684, 3.977], [5.867, 6.148, 4.857], [2.171, 3.337, 9.122], [0.305, 7.592, 0.53], [5.449, 1.355, 4.372], [7.907, 4.968, 6.869], [8.225, 9.698, 0.374], [5.213, 4.98, 10.419], [4.192, 6.489, 7.651], [3.003, 2.486, 1.42], [2.332, 9.116, 8.69], [9.927, 4.167, 9.624], [10.602, 0.358, 9.114], [8.189, 1.298, 7.198], [0.384, 3.095, 6.559], [3.39, 5.926, 2.226], [5.324, 8.144, 10.788], [3.934, 8.844, 4.22], [5.948, 9.473, 6.852]], "O": [[7.498, 9.919, 2.308], [4.971, 6.48, 1.033], [8.173, 6.792, 2.771], [9.898, 1.701, 5.889], [4.61, 4.805, 3.764], [10.18, 9.563, 4.725], [3.621, 1.866, 8.247], [9.909, 5.92, 0.056], [7.108, 4.409, 0.542], [4.826, 7.802, 6.108], [1.867, 4.532, 6.039], [9.598, 1.296, 3.111], [9.927, 3.405, 0.684], [9.681, 4.455, 5.834], [7.499, 8.392, 7.946], [6.154, 10.178, 10.764], [7.441, 1.281, 5.02], [5.392, 7.588, 3.464], [9.52, 10.483, 7.489], [2.002, 9.772, 4.406], [1.785, 1.668, 5.479], [4.541, 10.623, 5.393], [9.818, 8.627, 10.272], [7.922, 6.563, 5.527], [3.814, 0.833, 0.276], [1.291, 10.304, 10.09], [9.399, 0.436, 10.865], [2.275, 7.245, 7.819], [5.539, 5.116, 6.704], [7.468, 4.362, 3.932], [4.027, 9.929, 2.307], [2.562, 7.229, 3.715], [4.117, 10.074, 8.068], [8.267, 5.337, 8.859], [1.488, 0.923, 1.853], [3.338, 8.772, 10.573], [4.393, 3.95, 1.131], [6.363, 0.462, 7.753], [1.765, 6.129, 0.751], [4.407, 2.44, 5.884], [7.104, 3.102, 7.013], [7.401, 9.289, 5.171], [6.213, 1.72, 2.447], [10.742, 7.02, 5.145], [1.582, 10.369, 7.149], [10.815, 6.644, 2.592], [1.011, 9.059, 1.842], [0.557, 4.601, 8.332], [5.795, 2.727, 9.534], [0.816, 1.951, 8.304], [3.867, 4.526, 8.703], [8.953, 2.362, 9.0], [5.469, 6.735, 9.231], [7.451, 7.699, 0.034], [2.028, 4.185, 2.726], [1.539, 3.336, 0.17], [3.568, 1.898, 3.388], [10.165, 4.199, 3.203], [10.059, 7.321, 7.763]], "Zn": [[7.099, 8.295, 3.252], [7.566, 2.912, 10.2], [2.045, 0.665, 3.747], [8.095, 6.05, 1.017], [0.076, 10.881, 6.021], [5.524, 0.108, 1.603]]}}, "structure_relaxed_by_dft": {"cubic_cell_side_angstrom": 10.835, "positions_angstrom": {"Hf": [[2.48, 10.116, 0.928], [0.371, 4.682, 1.514], [2.998, 0.795, 6.856], [9.329, 5.797, 4.013], [5.341, 3.158, 7.594], [0.738, 8.162, 3.664], [8.359, 7.323, 9.12]], "In": [[10.433, 1.48, 1.235], [8.832, 2.785, 4.267], [0.69, 6.159, 6.877], [6.075, 3.79, 2.405], [2.972, 3.606, 4.559], [5.101, 0.654, 9.473], [8.909, 8.441, 6.257], [8.395, 10.614, 3.9], [5.808, 6.12, 4.858], [2.239, 3.408, 9.106], [0.304, 7.546, 0.427], [5.374, 1.33, 4.431], [7.903, 4.974, 6.809], [8.152, 9.66, 0.364], [5.44, 4.901, 10.373], [4.196, 6.414, 7.675], [2.986, 2.495, 1.419], [2.284, 9.061, 8.651], [9.781, 4.219, 9.512], [10.6, 0.482, 8.912], [8.182, 1.242, 7.073], [0.4, 3.084, 6.504], [3.369, 5.901, 2.193], [5.243, 8.093, 10.739], [3.819, 8.791, 4.276], [5.801, 9.495, 6.811]], "O": [[7.352, 9.869, 2.263], [4.953, 6.418, 1.007], [8.139, 6.848, 2.805], [9.909, 1.661, 5.763], [4.593, 4.764, 3.746], [10.017, 9.454, 4.613], [3.766, 1.935, 8.375], [9.867, 5.854, 0.082], [7.166, 4.381, 0.682], [4.724, 7.75, 6.119], [1.884, 4.567, 6.023], [9.48, 1.255, 2.991], [9.718, 3.293, 0.575], [9.687, 4.461, 5.796], [7.382, 8.481, 7.887], [6.084, 10.09, 10.711], [7.395, 1.277, 4.98], [5.255, 7.529, 3.462], [9.491, 10.388, 7.374], [1.858, 9.714, 4.374], [1.811, 1.716, 5.401], [4.365, 10.593, 5.43], [9.697, 8.6, 10.164], [7.872, 6.577, 5.497], [3.79, 0.822, 0.318], [1.218, 10.349, 10.039], [9.062, 0.628, 10.722], [2.248, 7.149, 7.868], [5.575, 5.065, 6.702], [7.461, 4.381, 3.952], [3.937, 9.865, 2.347], [2.491, 7.193, 3.663], [4.046, 10.091, 8.105], [8.098, 5.305, 8.837], [1.474, 0.929, 1.865], [3.226, 8.678, 10.537], [4.403, 3.898, 1.064], [6.28, 0.588, 7.659], [1.74, 6.066, 0.702], [4.38, 2.46, 5.95], [7.206, 3.08, 6.909], [7.242, 9.278, 5.132], [6.202, 1.689, 2.504], [10.659, 6.987, 5.126], [1.528, 10.245, 7.089], [10.732, 6.557, 2.556], [0.9, 9.023, 1.775], [0.566, 4.53, 8.298], [6.136, 2.658, 9.552], [1.253, 1.848, 8.037], [4.001, 4.496, 8.728], [9.266, 2.28, 8.71], [5.594, 6.728, 9.169], [7.398, 7.662, 0.097], [2.007, 4.17, 2.682], [1.429, 3.245, 0.16], [3.583, 1.916, 3.374], [10.074, 4.128, 3.125], [9.875, 7.19, 7.729]], "Zn": [[6.951, 8.261, 3.249], [7.902, 2.399, 10.356], [2.088, 0.664, 3.748], [8.065, 6.041, 1.083], [0.118, 10.743, 5.831], [5.476, 0.091, 1.663]]}}, "run_times": ["r²SCAN response to a field in our DFT code, 3 runs (98 to 99 atoms): 34 to 40 s each on one H100."]}